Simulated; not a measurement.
{"formula": "LaRu3Si2", "space_group": "P6/mmm", "property": "surface energy and work function", "of": {"face": "(1 1 -2 1)", "termination": "half a plane of Ru, with LaRu2Si2 at 1.10 Å beneath it as cut"}, "method": {"name": "r²SCAN on a slab", "program": "dft", "known_error": "In our r²SCAN tests, work functions were 0.2 eV too low on average and up to 0.7 (37 faces of 16 crystals), and five elements' mean surface energies within 21% of measurement; compounds' are untested."}, "notes": ["The surface stress is rough: in our test on one face of a metal, it went from 0.8 to 1.9 N/m with the mesh and the thickness.", "The cut leaves half of one plane on each side, and a face that ends in a whole plane can have very different values.", "The slab is bare and stoichiometric. A learned potential (PET-OMat) chose its cut and starting positions, from which r²SCAN relaxed it. A reconstruction may have been missed, and no other thickness was tried."], "structure": {"cell": {"a": 5.936, "c": 3.277}, "sites": [["La", "1a", 0, 0, 0], ["Ru", "3g", 0.5, 0, 0.5], ["Si", "2c", "1/3", "2/3", 0]], "relaxed_in": "r²SCAN", "starting_structure": "a calculated one from the Materials Project", "slab": {"atoms": 60, "thickness_A": 11.0, "surface_cell": {"a": 6.78, "b": 13.56, "gamma": 81.4}}}, "values": {"surface_energy_J_per_m2": 1.75, "work_function_eV": 4.16, "tensile_surface_stress_averaged_over_directions_N_per_m": 1.4, "outer_atoms_move_out_from_slab_middle_A": {"Ru": -0.99}}, "ground_state": {"method": "r²SCAN", "program": "dft", "energy_above_hull_meV_per_atom": 94, "magnetic_order": "none"}, "notes_on_the_results": {"notes": ["The cut breaks 17.6 La–Ru (3.39 Å), 13.2 Ru–Si (2.37 Å), 8.8 La–Si (3.43 Å), 8.8 Ru–Ru (2.97 Å) and 2.2 La–La (3.28 Å) bonds per nm², for the two new faces together.", "Another cut of this face gives 1.76 J/m², as the mean of its two sides."]}, "run_times": {"this_property": ["The learned potential PET-OMat, first guess at the structure, which DFT may not use (6 atoms): 13 s on 4 vCPUs (AMD EPYC).", "The learned potential PET-OMat, screening and relaxations of candidate slabs, 3 runs (at most 112 atoms): from 49 s (1 face) to 4.8 min (11 faces) on 16 vCPUs (AMD EPYC), summing to 6.7 min.", "r²SCAN relaxation in a fixed cell, 7 runs (cell with vacuum): from 26 s (30 atoms, 49 k-points, 5 steps) to 2.9 min (60 atoms, 18 k-points, 11 steps) on 16 vCPUs (AMD EPYC), summing to 10 min.", "r²SCAN single point, 10 runs: from 20 s (12 atoms, 1,200 k-points) to 2.1 min (60 atoms, 60 k-points, cell with vacuum) on 16 vCPUs (AMD EPYC), summing to 9.4 min.", "r²SCAN single point, 3 runs (6 atoms): from 16 s (2,000 k-points) to 46 s (1,920 k-points) on 4 vCPUs (AMD EPYC), summing to 1.8 min.", "Together these used 7.1 vCPU-hours.", "These runs were for 7 cuts of its faces together."]}}